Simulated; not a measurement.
{"fragment": "TiCl3", "formula": "TiCl3", "face": "Al₃Ti(110)", "about": "Part of a network of reactions for the thermal atomic layer deposition of Al3Ti on itself. The slab was cut from the crystal at rev-vdW-DF2's lattice (a = 3.833, c = 8.610 Å), and is 8.1 Å thick, with its lowest 57% of atoms held and Al outermost. In rev-vdW-DF2 it had the lowest surface energy of 23 endings of 9 low-index faces that aren't polar, each in its smallest cell, at chemical potentials midway between those of the film's equilibria with its two neighbouring solids. In rev-vdW-DF2's tests of this slab with Cl, CO and an adatom, a finer k-mesh than the energies' moved an energy of adsorption by up to 0.03 eV (1.9%), a wider cell (where the site was the same) by 0.007 eV (0.5%), and more held layers by 0.07 eV (4.5%), where the percentages are of those energies' mean size.", "method": "Plane-wave PAW DFT. rev-vdW-DF2 made the structures and vibrations, from starts that learned potentials proposed, and r²SCAN+rVV10, optB88-vdW and RPBE are single points on those structures. optB88-vdW is close kin to rev-vdW-DF2, so their agreement shows little, and RPBE has no dispersion, so it binds large fragments too weakly. A star marks what is adsorbed. Each fragment is alone in its cell on a clean face, where a film that grows is crowded and rough. Energies are electronic, with no zero-point energy unless they say so. The slab is Al66Ti18, with its lowest 48 atoms held, in a cell of 1.40 nm² by 25 Å, with a dipole correction. Its k-mesh is 2×2 shifted for structures and 3×3 shifted for energies, which are extrapolated from a Gaussian smearing of 0.2 eV. Each energy had a search for lower electronic states. rev-vdW-DF2's also tested for a magnet, and the other methods have spin only where it found one. Free molecules and solids were relaxed in rev-vdW-DF2 too, in cells and meshes of their own, and each method has one cutoff for them and the slab. Atoms count as bonded within 1.22 times the sum of their covalent radii plus 0.1 Å, and hollows of different stacking aren't told apart. Wavenumbers are with the slab held still, so by the reduced mass the stretch of a bond to one of its atoms is too low, by up to about half where that atom is much the lighter.", "search": "The learned potential PET-MAD relaxed 112 starts, which were made by docking it at random sites. It then tried 64 changes to the lowest. Another learned potential relaxed 144 more starts. DFT relaxed 4 of the proposed structures.", "known_errors": ["Against 9 binding energies of H, O and small molecules on Ru, Rh and Ir, derived from measurements, the mean absolute error was 0.33 eV (29% of the mean size) in rev-vdW-DF2, 0.49 (43%) in r²SCAN+rVV10, 0.33 (29%) in optB88-vdW and 0.29 (25%) in RPBE. In rev-vdW-DF2, all of them were too strong. RPBE's error is mostly that of NH₃ and two alkanes, which it binds too weakly or not at all. In rev-vdW-DF2, 7 differences between them of over 0.2 eV (0.61 on average) were 25% off, and 100% had the right sign. So rev-vdW-DF2 missed our pass mark (0.2 eV and 25%, with differences under 50% off and 85% right in sign). Trends between faces are barely tested. No measured case had a halogen, a precursor or a large ligand, or was on Mo or a compound.", "In all 26 whole reactions that were checked against tabulated enthalpies (of metal halides, carbonyls and RuO₄), all four methods put the way from the gaseous precursor to the film too far uphill, by a mean 1.6 to 1.9 eV a molecule (47% to 57% of the mean size). Their spread doesn't show this error, and how it's shared among the steps is unknown.", "A random 75 early fragments were searched again, about three times as hard and from another seed. In rev-vdW-DF2 that found a state over 0.1 eV lower (3% of a mean formation energy) in 6 of them, by at most 0.8 eV. The larger ones among them had had about 50 to 65 starts on PET-MAD, where later ones have 112."], "adsorption_energy_eV": {"reaction": "TiCl3(g) → TiCl3*", "unpaired_electrons_in_the_gas": 1, "rev-vdW-DF2": -2.64, "r²SCAN+rVV10": -2.69, "optB88-vdW": -2.62, "RPBE": -1.54, "range": "1.15 eV, 48% of their mean size (0.07 eV without RPBE)", "signs": "agree"}, "formation_energy_eV": {"reaction": "Ti(solid) + 3 HCl(g) → TiCl3* + 1.5 H2(g)", "rev-vdW-DF2": -5.31, "r²SCAN+rVV10": -5.73, "optB88-vdW": -5.53, "RPBE": -4.37, "range": "1.36 eV, 26% of their mean size (0.42 eV without RPBE)", "signs": "agree"}, "desorption": {"about": "Whole, by detailed balance with an ideal gas, assuming that every collision sticks with no barrier, on 15 sites a nm². It may react sooner. The adsorbate's atoms vibrate harmonically on a rigid slab, with imaginary modes and those under 50 cm⁻¹ raised to that, which understates the entropy of what is loosely bound.", "°C": [200, 300, 400], "rev-vdW-DF2_zero_point_change_on_adsorbing_eV": 0.02, "free_energy_of_adsorption_at_10_Pa_eV": {"rev-vdW-DF2": [-1.26, -0.99, -0.72], "r²SCAN+rVV10": [-1.31, -1.04, -0.77], "optB88-vdW": [-1.24, -0.97, -0.7], "RPBE": [-0.16, 0.11, 0.38]}, "log10_rate_constant_per_s": {"rev-vdW-DF2": [-9.6, -4.9, -1.6], "r²SCAN+rVV10": [-10.2, -5.4, -2.0], "optB88-vdW": [-9.4, -4.7, -1.5], "RPBE": [2.1, 4.7, 6.6], "range": [12.3, 10.1, 8.6], "range_without_RPBE": [0.8, 0.7, 0.5]}}, "in_rev-vdW-DF2": {"bonded": "Ti to 4 Al and 1 Ti; Cl to 1 Al (×3)", "bonds_to_the_slab_Å": {"Ti1–Ti(s)": [2.67], "Ti1–Al(s)": [2.89, 2.92, 2.94, 2.95], "Cl2–Al(s)": [2.37], "Cl3–Al(s)": [2.38], "Cl4–Al(s)": [2.51]}, "own_bonds_Å": {"Ti1–Cl2": 2.44, "Ti1–Cl3": 2.41, "Ti1–Cl4": 2.33}, "bader_charge_e": -1.1, "bader_charges_e": {"Ti1": 1.16, "Cl2": -0.76, "Cl3": -0.77, "Cl4": -0.72}, "work_function_eV": {"clean": 4.3, "with_it": 4.57}, "d_band_centre_of_the_bonded_atoms_when_clean_eV": 1.23, "moment_of_the_cell_μB": 0.56, "largest_move_of_a_slab_atom_Å": 0.11, "wavenumbers_cm-1": "50 64 76 103 124 136 157 172 179 265 286 342", "poses_and_their_eV_above_it_on_the_structures_mesh": [["Ti to 4 Al and 1 Ti; Cl to 1 Al (×3)", 0.0], ["Ti to 5 Al; Cl to 1 Al (×2)", 0.41]], "structure_Å": "Ti1 0.00 0.00 1.42; Cl2 -1.58 -1.59 2.39; Cl3 -1.21 1.83 2.42; Cl4 1.80 -1.18 2.32; Ti(s) 0.01 0.01 -1.24; Al(s) -1.38 -2.16 0.10; Al(s) 1.41 2.17 0.01; Al(s) 1.42 -2.15 0.03; Al(s) -1.38 2.22 0.08"}, "doubts": ["Some of these results are doubtful; see the notes after them."], "notes_on_the_results": {"doubts": ["It has a moment in r²SCAN+rVV10 that differs from rev-vdW-DF2's by over 2 μB, so that energy may include the slab's own magnetism."]}, "run_times": ["a search for a fragment's poses with the learned potential PET-MAD (88 atoms): 378 s on 16 vCPUs (Intel Xeon).", "relaxations with a learned potential, and not DFT (88 atoms): 16 s on one shared H100.", "rev-vdW-DF2 relaxation of a slab, 5 runs (84 to 88 atoms): 22 to 181 s each on 16 vCPUs (AMD EPYC, Intel Xeon).", "rev-vdW-DF2 single point on a slab, with a search for lower electronic states, 3 runs (84 to 88 atoms): 16 to 228 s each on 16 vCPUs (AMD EPYC).", "r²SCAN+rVV10 single point on a slab, with a search for lower electronic states, 2 runs (84 to 88 atoms): 87 to 757 s each on 16 vCPUs (AMD EPYC).", "optB88-vdW single point on a slab, with a search for lower electronic states, 2 runs (84 to 88 atoms): 23 to 145 s each on 16 vCPUs (AMD EPYC).", "RPBE single point on a slab, with a search for lower electronic states, 2 runs (84 to 88 atoms): 21 to 122 s each on 16 vCPUs (AMD EPYC).", "rev-vdW-DF2 force constants of an adsorbate by finite differences in the DFT code (88 atoms): 695 s on 16 vCPUs (AMD EPYC)."]}